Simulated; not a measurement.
{"formula": "FePO4", "space_group": "P2_1/c", "property": "band gap", "method": {"name": "HSE06, without phonons or spin–orbit coupling", "program": "dft", "known_error": "In our tests on 44 magnetic insulators of 3d metals, HSE06 missed the measured gap, mostly an edge of absorption, by 0.7 eV on average, and was usually too wide."}, "notes": ["Whether the gap is direct is judged in the zone of the magnetic cell, which is twice as large as the crystal's primitive cell and folds its bands.", "Excitations within a partly filled d shell can absorb light far below this gap.", "The remaining notes are on the crystal's structure and ground state.", "A real form can lie above another if it is made at high pressure or temperature. DFT can also misrank two forms, as r²SCAN puts rutile above anatase, and hcp Co above bcc.", "r²SCAN+U can choose the wrong magnetic order, or give one to a crystal that really has none."], "caution": "The crystal's structure or ground state is in some doubt; see the notes after the results.", "structure": {"cell": {"a": 5.546, "b": 7.476, "c": 9.274, "beta": 120.07}, "sites": [["Fe", "4e", 0.1715, 0.1919, 0.0603], ["P", "4e", 0.1852, 0.5435, 0.2715], ["O", "4e", 0.0138, 0.1395, 0.3891], ["O", "4e", 0.0462, 0.5253, 0.3829], ["O", "4e", 0.2455, 0.145, 0.737], ["O", "4e", 0.4527, 0.6505, 0.3716]], "relaxed_in": "r²SCAN+U (U = 2.5 eV on Fe)", "starting_structure": "a measured one from the Crystallography Open Database"}, "values": {"band_gap_eV": 4.15, "gap_type": "indirect", "least_direct_gap_eV": 4.19, "sizes_of_the_largest_moments_within_atomic_spheres_μB": {"Fe": 3.94, "O": 0.11}}, "measured": ["Measured on FePO4 (Pnma): ordered moment 4.15 μB (for Fe, at 2 K, by neutron diffraction, on a powder)."], "ground_state": {"method": "r²SCAN+U", "program": "dft", "energy_above_hull_meV_per_atom": 11, "band_gap_eV": 3.02, "magnetic_order": "antiferromagnetic"}, "notes_on_the_results": {"notes": ["The remaining notes are on the crystal's structure and ground state.", "The crystal lies 11 meV per atom above another structure of this formula, one from the Materials Project in space group P-1."]}, "run_times": {"this_property": ["HSE06 single point with band energies (48 atoms, 8 k-points, bands at 7 k-points, spin-polarised): 89 s on 32 vCPUs (AMD EPYC)."]}}